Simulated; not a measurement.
{"formula": "MnVCl6", "space_group": "P1", "property": "Bader charges", "method": {"name": "r²SCAN+U+rVV10 (U = 1.7 eV on Mn and 1 eV on V), with Bader's analysis of the density", "program": "our DFT code", "known_error": "In our tests on over 100 crystals, our DFT code's and VASP's mean charges of an element differed by 0.01 e in the median, and by about 0.3 e at most, in perchlorates, where our DFT code's match a calculation with all the electrons."}, "notes": ["A Bader charge is not an oxidation state: in a salt it's usually smaller, and in an alloy it also counts how the atoms share the space.", "Our own script averages the atoms' charges, and gives any maximum of the density on a bond between two like atoms of a non-metal or metalloid to those atoms.", "The remaining notes are on the crystal's structure and ground state.", "In our tests on five chlorides and bromides, the gap in r²SCAN with a U was up to 1.5 eV too narrow.", "r²SCAN+U+rVV10 can choose the wrong magnetic order, or give one to a crystal that really has none."], "structure": {"cell": {"a": 6.037, "b": 6.03, "c": 6.094, "alpha": 79.33, "beta": 71.84, "gamma": 61.99}, "sites": [["Mn", "1a", 0, 0, 0], ["V", "1a", 0.6577, 0.6572, 1.0011], ["Cl", "1a", 0.0487, 0.3389, 0.7745], ["Cl", "1a", 0.2632, 0.9735, 0.224], ["Cl", "1a", 0.4293, 0.6837, 0.7522], ["Cl", "1a", 0.5992, 0.3436, 0.2512], ["Cl", "1a", 0.7639, 0.9852, 0.7697], ["Cl", "1a", 0.9091, 0.6844, 0.2306]], "relaxed_in": "r²SCAN+U+rVV10 (U = 1.7 eV on Mn and 1 eV on V)", "starting_structure": "a guess, made by putting other elements into another crystal's structure, and relaxing or resizing it with learned potentials"}, "values": {"mean_charges_e": {"Mn": 1.59, "V": 1.78, "Cl": -0.56}, "mean_basin_volumes_Å3": {"Mn": 9.6, "V": 9.2, "Cl": 27.9}}, "ground_state": {"method": "r²SCAN+U+rVV10", "program": "our DFT code", "energy_above_hull_meV_per_atom": 0, "magnetic_order": "ferromagnetic"}, "run_times": {"this_property": ["Our DFT code, r²SCAN+U+rVV10 single point with Bader charges (8 atoms, 288 k-points, spin-polarised): 88 s on 16 vCPUs (Intel Xeon)."]}}